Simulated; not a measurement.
{"property": "how strain changes a hop's barrier", "host": "orthorhombic Si2N2O", "formula": "Si2N2O", "defect": "an interstitial Ar", "symbol": "Ar_i", "method": "Plane-wave PAW DFT, in a supercell of 160 sites with one k-point away from Γ, Gaussian smearing of 0.01 eV and no symmetry, at 0 K and without vibrations, dispersion or spin–orbit coupling. The starts are the lowest form and the highest saddle of the lowest path for long-range travel that a search with elastic bands had found in r²SCAN, without strain and with an older build. r²SCAN relaxed the atoms to 0.005 eV/Å without strain, and to 0.01 at each strain of the series. The saddle, to twice those forces, came from a minimum-mode search that tested its curvature and order once but not its ends, and was mostly followed by relaxations across that mode and our own Newton steps along it. HSE06 and PBEsol each moved the atoms again, without strain. Each method has its own lattice and elastic constants, and its cutoff's middle is 570 eV in r²SCAN, 510 eV in HSE06 and 510 eV in PBEsol. Each relaxed cell was searched for lower electronic states. A strained one starts from the unstrained structure and magnetic order, so another form may come lower under strain. Dipoles come from the stress less the perfect supercell's, averaged over the defect's own symmetry.", "known_error": "This kind missed its check against measurements. The main methods missed five measured migration volumes, all small, by 93% of their mean size on average. Only one was in a host with a gap, germanium, where r²SCAN has the right sign but over twice the size. No saddle's anisotropy was checked. A migration volume can depend on the supercell's size, mostly in oxides and Ge. In r²SCAN a larger supercell changed 13 of 77 migration volumes by over 10% and 0.5 Å³, with a median of 19% among those. Ten of them were among the 32 in oxides, and two among the five in Ge.", "definitions": "Strain and stress are positive in tension. The conventional cell's a lies along x and its b in the plane of x and y, and tensors are listed as xx, yy, zz, yz, xz and xy. The elastic dipole is minus the formation energy's slope in the strain, with the atoms' chemical potentials fixed. The relaxation volume is that energy's slope in the pressure, where 1 Å³ is 6.24 meV/GPa. It's the crystal's change of volume at a fixed number of sites. An atom's listed neighbours are only its nearest, and may leave out bonds that are over about a tenth longer. The barrier is the saddle's energy over the lowest form's, which needn't lie beside it, and leaves out the defect's formation. The migration dipole is the saddle's less the mean over the lowest form's orientations, and a positive migration volume means that pressure raises the barrier. Under biaxial strain the crystal is a film on the named plane with a free face, and under uniaxial stress a bar along the named direction with free sides, both by linear elasticity.", "notes": ["This charge needn't be the stable one at a given Fermi level.", "Without strain, one such path runs only along one line, or any equivalent one, and the search found none as low that spreads further."], "host_crystal": {"space_group": "Cmc2_1", "a_b_c_Å": {"r²SCAN": [8.885, 5.501, 4.856], "HSE06": [8.887, 5.506, 4.857], "PBEsol": [8.92, 5.517, 4.864]}, "volume_per_atom_Å3": {"r²SCAN": 11.87, "HSE06": 11.88, "PBEsol": 11.97}, "bulk_modulus_GPa": {"r²SCAN": 134, "HSE06": 143, "PBEsol": 123}, "elastic_constants_in_r²SCAN_GPa": {"C11": 322, "C12": 78, "C13": 51, "C22": 245, "C23": 31, "C33": 338, "C44": 144, "C55": 64, "C66": 79}, "band_gap_eV": {"r²SCAN": 5.63, "HSE06": 6.59, "PBEsol": 4.95}, "gap_under_pressure_meV_per_GPa": {"r²SCAN": 66.4, "HSE06": 57.8, "PBEsol": 64.8}}, "lowest_form": {"charge": 0, "net_spin_μB": 0, "structure_in_r²SCAN": {"point_group_within_0.1_Å": "m", "in_words": "One Ar lies between the sites, with 2 O at 2.54 to 2.59 Å, 2 N at 2.73 to 2.74 Å, 1 O at 2.90 Å, 4 N at 2.91 to 2.97 Å and 4 Si at 2.92 to 3.01 Å. The host's other largest moves are O by 0.34 Å.", "nearest_atoms_Å": ["Ar 0.00 0.00 0.00", "O 0.00 2.50 -0.42", "O 0.00 -1.09 2.35", "N 2.08 -1.55 -0.88", "N -2.08 -1.55 -0.88", "N -2.49 1.26 -0.83", "O 0.00 -1.06 -2.70", "N 2.49 1.26 -0.83", "Si -2.90 -0.26 -0.08", "Si 2.91 -0.26 -0.08", "N -2.50 -0.13 1.60", "N 2.50 -0.14 1.60", "Si -1.59 2.55 -0.10", "Si 1.59 2.55 -0.10"]}, "Bader_charges_and_volumes_in_r²SCAN": "Ar -0.05 e and 18.7 Å³; the perfect host's N -2.41 e and 17.5 Å³; the perfect host's O -1.70 e and 17.9 Å³; the perfect host's Si +3.26 e and 3.0 Å³", "elastic_dipole_eV": {"r²SCAN": [12.6, 15.0, 10.9, -1.7, 0.0, 0.0], "HSE06": [11.6, 13.8, 10.2, -1.6, 0.0, 0.0], "PBEsol": [11.3, 13.4, 10.0, -1.6, 0.0, 0.0]}, "relaxation_volume_Å3": {"r²SCAN": 15.7, "HSE06": 13.5, "PBEsol": 15.3}}, "saddle": {"charge": 0, "net_spin_μB": 0, "structure_in_r²SCAN": {"point_group_within_0.1_Å": "m", "in_words": "One Ar lies between the sites, with 2 O at 2.43 to 2.50 Å, 4 N at 2.72 to 2.77 Å and 2 Si at 2.76 to 2.77 Å. One O has 2 Si at 1.62 Å, and lies 0.45 Å from a site of O, which in the perfect crystal has 2 neighbours at a mean 1.62 Å. The host's other largest moves are O by 0.42 Å.", "nearest_atoms_Å": ["O 0.00 -1.10 0.51", "Ar 0.00 1.10 -0.51", "Si 1.62 -1.11 0.63", "Si -1.62 -1.11 0.63", "O -0.01 2.87 -2.29", "N -2.53 0.17 -0.13", "N 2.53 0.17 -0.12", "Si 1.58 2.91 -1.88", "Si -1.59 2.91 -1.88", "N 1.99 3.00 -0.19", "N -1.99 3.00 -0.20"]}, "Bader_charges_and_volumes_in_r²SCAN": "Ar -0.05 e and 19.4 Å³; O -1.69 e and 14.5 Å³", "elastic_dipole_eV": {"r²SCAN": [13.4, 19.4, 8.4, -4.5, 0.0, 0.0], "HSE06": [12.3, 18.0, 7.9, -4.3, 0.0, 0.0], "PBEsol": [12.0, 17.4, 7.6, -3.8, 0.0, 0.0]}, "relaxation_volume_Å3": {"r²SCAN": 17.2, "HSE06": 14.7, "PBEsol": 16.7}}, "hop": {"largest_moves_between_its_ends": "Ar by (0.0, -1.1, -2.4) Å", "barrier_eV": {"r²SCAN": 0.81, "HSE06": 0.77, "PBEsol": 0.7}, "migration_dipole_eV": {"r²SCAN": [0.8, 4.5, -2.5, -4.5, 0.0, 0.0], "HSE06": [0.7, 4.2, -2.3, -4.3, 0.0, 0.0], "PBEsol": [0.7, 4.0, -2.4, -3.8, 0.0, 0.0]}, "migration_volume_Å3": {"r²SCAN": 1.5, "HSE06": 1.3, "PBEsol": 1.4}, "slopes_of_the_barrier": {"meV_per_%_of_biaxial_strain": {"(0 0 1)": {"r²SCAN": -58, "HSE06": -56, "PBEsol": -53}}, "meV_per_%_of_strain_under_uniaxial_stress": {"[1 0 0]": {"r²SCAN": 3, "HSE06": 4, "PBEsol": 2}}}, "classical_rates_with_an_assumed_prefactor_of_1e13_per_s": {"at_400_°C": {"log10_of_hops_per_s": {"r²SCAN": 7.0, "HSE06": 7.2, "PBEsol": 7.7}, "factor_at_1_GPa_of_pressure": {"r²SCAN": 0.85, "HSE06": 0.87, "PBEsol": 0.86}, "range_of_the_methods_in_decades": 0.8}}}, "agreement_of_the_methods": "Each of the defect's volumes and slopes has 3 methods. Of the 4 that aren't close to zero, they agree on every sign, and their range is a median 14% of the largest size.", "series_in_r²SCAN": {"hydrostatic_pressure": {"volume_change_%": [-1.5, 0.0, 1.5], "pressure_GPa": [1.95, 0.0, -2.08], "lowest_form": {"change_in_formation_energy_meV": [208, 0, -184], "mean_distance_from_Ar_to_its_2_nearest_O_Å": [2.541, 2.563, 2.584]}, "saddle": {"change_in_formation_energy_meV": [227, 0, -203], "mean_distance_from_Ar_to_its_2_nearest_O_Å": [2.454, 2.467, 2.479]}, "barrier_eV": [0.825, 0.806, 0.786]}, "biaxial_strain_on_(0 0 1)": {"strain_%": [-2.0, -1.0, 0.0, 1.0, 2.0], "stress_GPa": [-6.44, -3.37, 0.0, 3.68, 7.53], "volume_change_per_unit_strain": 1.76, "lowest_form": {"change_in_formation_energy_meV": [583, 271, 0, -229, -424], "mean_distance_from_Ar_to_its_2_nearest_O_Å": [2.51, 2.538, 2.563, 2.585, 2.609]}, "saddle": {"change_in_formation_energy_meV": [728, 336, 0, -282, -521], "mean_distance_from_Ar_to_its_2_nearest_O_Å": [2.436, 2.452, 2.467, 2.48, 2.493]}, "barrier_eV": [0.951, 0.871, 0.806, 0.752, 0.708]}, "uniaxial_stress_along_[1 0 0]": {"strain_%": [-1.0, 0.0, 1.0], "stress_GPa": [-2.91, 0.0, 2.94], "volume_change_per_unit_strain": 0.57, "lowest_form": {"change_in_formation_energy_meV": [71, 0, -63], "mean_distance_from_Ar_to_its_2_nearest_O_Å": [2.558, 2.563, 2.566]}, "saddle": {"change_in_formation_energy_meV": [69, 0, -60], "mean_distance_from_Ar_to_its_2_nearest_O_Å": [2.467, 2.467, 2.467]}, "barrier_eV": [0.804, 0.806, 0.809]}}, "run_times": ["r²SCAN relaxation and search for lower states of the perfect supercell, in the DFT code (160 atoms): 101 s on 8 vCPUs (AMD EPYC).", "r²SCAN relaxation and search for lower states, in the DFT code (161 atoms): 162 s on 8 vCPUs (AMD EPYC 9755).", "r²SCAN relaxations and searches for lower states under strain of the perfect supercell, in the DFT code, 3 runs (160 atoms): 156 to 574 s each on 8 vCPUs (AMD EPYC).", "r²SCAN relaxations and searches for lower states under strain, in the DFT code (161 atoms): 862 s on 8 vCPUs (AMD EPYC 9755).", "r²SCAN saddle search and search for lower states, in the DFT code (161 atoms): 601 s on 8 vCPUs (AMD EPYC 9755).", "r²SCAN saddle searches and searches for lower states under strain, in the DFT code (161 atoms): 1,255 s on 8 vCPUs (AMD EPYC 9755).", "HSE06 relaxation and search for lower states of the perfect supercell, in the DFT code (160 atoms): 24 s on one H200.", "HSE06 relaxation and search for lower states, in the DFT code (161 atoms): 24 s on one H100.", "HSE06 saddle search and search for lower states, in the DFT code (161 atoms): 30 s on one H100.", "PBEsol relaxation and search for lower states of the perfect supercell, in the DFT code (160 atoms): 53 s on 8 vCPUs (AMD EPYC).", "PBEsol relaxation and search for lower states, in the DFT code (161 atoms): 89 s on 8 vCPUs (AMD EPYC 9755).", "PBEsol saddle search and search for lower states, in the DFT code (161 atoms): 100 s on 8 vCPUs (AMD EPYC 9755)."]}